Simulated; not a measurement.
{"formula": "Ba4ZrN4", "space_group": "P-1", "property": "surface energy and band edges", "of": {"face": "(-1 1 3)", "termination": "BaN, with Ba2ZrN2 at 0.23 Å, BaN at 0.43 Å and BaN at 0.58 Å beneath it as cut"}, "method": {"name": "r²SCAN on a slab, with HSE06 for the band edges that are marked so", "program": "dft", "known_error": "In our tests on ten faces, ionisation energies were on average 0.4 eV off in HSE06 and 0.8 in r²SCAN, and up to 1.1 and 1.7 too low (MgO), and seven faces' affinities 0.3 and 0.4 eV off on average, and up to 0.9 and 1.2; the surface energy is untested."}, "notes": ["The band edges are the crystal's own, and leave out the face's states in the gap.", "The cut breaks 10.0 Ba–N (2.64 to 3.15 Å) and 1.3 Zr–N (2.08 Å) bonds per nm², besides 1.3 Ba–N (3.55 Å) contacts, for the two new faces together.", "The slab is bare and stoichiometric. A learned potential (PET-OMat) chose its cut and starting positions, from which r²SCAN relaxed it, with its middle held. A reconstruction may have been missed.", "The remaining notes are on the crystal's structure and ground state.", "The gap in r²SCAN is typically 20 to 30% too narrow, by our tests."], "values": {"surface_energy_J_per_m2": 0.7, "ionisation_energy_eV": 2.0, "electron_affinity_eV": 0.7, "ionisation_energy_hse06_eV": 2.25, "electron_affinity_hse06_eV": 0.42, "gap_at_face_eV": 0.37, "empty_surface_states_below_conduction_bottom_eV": 0.93, "tensile_surface_stress_averaged_over_directions_N_per_m": 1.3, "outer_atoms_move_out_from_slab_middle_A": {"Ba": -0.26, "N": -0.59}}, "structure": {"cell": {"a": 6.857, "b": 6.87, "c": 9.99, "alpha": 71.71, "beta": 78.7, "gamma": 65.79}, "sites": [["Ba", "2i", 0.2152, 0.4766, 0.118], ["Ba", "2i", 0.2367, 0.9204, 0.3378], ["Ba", "2i", 0.2453, 0.2618, 0.5351], ["Ba", "2i", 0.2824, 0.008, 0.9368], ["Zr", "2i", 0.2801, 0.6578, 0.7419], ["N", "2i", 0.0366, 0.8265, 0.8725], ["N", "2i", 0.1114, 0.6786, 0.5785], ["N", "2i", 0.4486, 0.3462, 0.8746], ["N", "2i", 0.487, 0.832, 0.6858]], "relaxed_in": "r²SCAN", "starting_structure": "a calculated one from the Materials Project", "slab": {"atoms": 126, "thickness_A": 17.8, "surface_cell": {"a": 11.53, "b": 14.11, "gamma": 101.3}}}, "ground_state": {"method": "r²SCAN", "program": "dft", "energy_above_hull_meV_per_atom": 20, "magnetic_order": "none"}, "notes_on_the_results": {"notes": ["Another cut of this face gives 0.72 J/m²."]}, "run_times": {"this_property": ["The learned potential PET-OMat, first guess at the structure, which DFT may not use (18 atoms): 9 s on 4 vCPUs (Intel Xeon).", "The learned potential PET-OMat, screening and relaxations of candidate slabs, 3 runs (at most 128 atoms): from 67 s (1 face) to 8.5 min (20 faces) on 16 vCPUs (Intel Xeon), summing to 12 min.", "r²SCAN relaxation in a fixed cell (36 atoms, 6 k-points, cell with vacuum, 6 steps): 43 s on 4 vCPUs (Intel Xeon 6975P-C).", "r²SCAN single point, 2 runs: 25 s (18 atoms, 90 k-points) and 72 s (36 atoms, 15 k-points, cell with vacuum) on 4 vCPUs (Intel Xeon).", "r²SCAN relaxation in a fixed cell, 7 runs (cell with vacuum): from 42 s (54 atoms, 12 k-points, 6 steps) to 1.8 min (126 atoms, 4 k-points, 7 steps) on 16 vCPUs, summing to 9.2 min.", "r²SCAN single point, 13 runs: from 10 s (36 atoms, 6 k-points, cell with vacuum) to 92 s (126 atoms, 6 k-points, cell with vacuum) on 16 vCPUs, summing to 9.7 min.", "r²SCAN single point with band energies, 5 runs: from 8 s (18 atoms, 48 k-points, bands at 1 k-point) to 5.9 min (126 atoms, 6 k-points, bands at 14 k-points, cell with vacuum) on 16 vCPUs, summing to 12 min.", "r²SCAN single point with band energies (18 atoms, 18 k-points, bands at 1 k-point): 10 s on 4 vCPUs (AMD EPYC).", "HSE06 single point with band energies (18 atoms, 48 k-points, bands at 2 k-points): 21 s on 32 vCPUs (AMD EPYC).", "HSE06 single point, 4 runs (cell with vacuum): from 67 s (36 atoms, 9 k-points) to 7.7 min (90 atoms, 4 k-points) on 16 vCPUs (AMD EPYC), summing to 16 min.", "Together these used 16 vCPU-hours.", "These runs were for 4 cuts of its faces together."]}}